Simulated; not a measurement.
{"formula": "VMoCr2", "space_group": "Fm-3m", "property": "plasma frequency and Fermi velocity", "method": {"name": "r²SCAN", "program": "The DFT code and BoltzTraP2 26.3.1", "known_error": "In our tests on 28 metals, its plasma frequencies missed the measured ones by 13% in the median and were mostly too high, most of all in the magnets Fe and FeSn, at 1.7 and 2.6 times the measured."}, "notes": ["BoltzTraP2 interpolated the bands from 328 irreducible k-points. The sums over the Fermi surface are at 300 K, without spin–orbit coupling. The plasma frequency is Drude's, unscreened. All electrons are taken to have one mean free path λ, which isn't calculated. Correlations that make electrons heavier are left out.", "These are the figures of the magnetic order that is given, and can change much with that order.", "The remaining notes are on the crystal's structure and ground state.", "r²SCAN puts the magnetic metals Cr, Fe and Co too low in energy beside many of their compounds, so one that has been made can seem unstable, most of all where that element is among its competing phases.", "r²SCAN can give a metal moments that are too large, or that the real one lacks, and can choose the wrong order."], "structure": {"cell": {"a": 5.959}, "sites": [["V", "4a", 0, 0, 0], ["Mo", "4b", 0.5, 0.5, 0.5], ["Cr", "8c", 0.25, 0.25, 0.25]], "relaxed_in": "r²SCAN", "starting_structure": "a calculated one from the Alexandria database"}, "values": {"plasma_frequency_eV": 5.63, "rms_fermi_velocity_1e5_m_per_s": 6.13, "resistivity_times_mean_free_path_1e-16_ohm_m2": 9.93, "spin_polarisation_of_current_percent": -46}, "ground_state": {"method": "r²SCAN", "program": "dft", "energy_above_hull_meV_per_atom": 115, "magnetic_order": "ferrimagnetic"}, "notes_on_the_results": {"notes": ["The mean plasma frequency is 2.93 eV for the majority spin and 4.81 eV for the minority spin, which add in squares. In these sums the two spins have 0.14 and 0.28 states per eV and atom, with root-mean-square velocities of 5.51 and 6.42 × 10⁵ m/s. With one relaxation time, the current's spin polarisation is 46%, in favour of the minority spin."]}, "run_times": {"this_property": ["r²SCAN single point with band energies, 5 runs (4 atoms, 16×16×16 k-mesh, spin-polarised): from 16 s (bands at 56 k-points) to 21 s (bands at 320 k-points) on 4 vCPUs (Intel Xeon), summing to 90 s.", "BoltzTraP2, band interpolation and Boltzmann transport, 3 runs (4 atoms, 9 bands): from 19 s (56 irreducible k-points) to 23 s (145 irreducible k-points) on 4 vCPUs (Intel Xeon), summing to 64 s.", "Together these used 10 vCPU-minutes."]}}